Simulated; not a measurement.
{"material": "amorphous SiO₂/largely crystalline HfO₂ with an oxide layer of 50% Gd and 50% Nb", "family": "dipole layers between amorphous silica and largely crystalline hafnia", "design": {"dopant": "Nb", "codopant": "Gd", "share": 50}, "added_cations_1e14_per_cm2": {"Gd": 3.63, "Nb": 3.63}, "method": "Learned potentials made this structure. NEP89 quenched the two films, and PET-MAD relaxed them, and then, with every mass set to 25 u, melted the middle of the stack at 5000 K, held it at 3200 K for 4.5 ps, cooled it to 1400 K in 9 ps and then to 100 K, and relaxed it. r²SCAN in VASP at 420 eV (PAW, Γ point, dipole correction) then relaxed it for up to 12 steps, towards 0.12 eV/Å. Atoms tagged 0 stayed where the potentials put them, and those tagged 2 moved as one body. A threshold shift is the vacuum step of a blank, which is the same stack with a layer of HfO₂, less this stack's. The learned potential is poor for open 4f shells, so it melted Y in place of Gd, and only the DFT relaxation tells the two apart. There Gd is trivalent, with its 4f electrons held in the core, so their levels are left out of the gap. Our DFT code has no PAW file of Eu, Gd or Yb with 4f in the core, so VASP calculated these cells. The undoped ones are our DFT code's.", "check_against_measurements": "This method missed its check: for six elements, differences between mean shifts were 0.32 V off, where 0.25 was allowed and predicting no change gives 0.44. That supports a large change's direction, and not its size. The other quantities are unchecked. Measured with Gd alone, in other stacks: about −0.35 V from a cap of unknown dose, though +0.11 V without the gate's silicon overlayer (Caraveo-Frescas et al., Applied Physics Letters, 2012). No measured shift was compared for Nb.", "limits": "There is no silicon channel, gate metal or fixed charge, and the layer was put at the interface by hand. The potentials have no explicit long-range electrostatics. PET-MAD's energies favour large dipoles more than r²SCAN's do, so it probably exaggerates differences between layers. The slab's free faces can set its gap. The melt's height is fixed by an assumed volume for each oxide, which the added thickness mostly repeats.", "note": "This is one small glass. Its step scatters from glass to glass by 0.6 to 1.2 V, depending on the layer, so only the mean of many is a prediction. A state's shares are of its weight inside VASP's PAW spheres, and another division would give other shares.", "zero_of_the_shifts": "The blank only adds HfO₂ to HfO₂, which should shift nothing, yet its vacuum step lies 0.26 ± 0.05 V from that of the stack with no layer, for an unknown cause. So the zero of these shifts is unsure by about that much, and those from the blank were mostly more negative than the measured ones. This layer's mean shift is negative from the blank and positive from the stack with no layer, so the calculation doesn't show which way it moves a threshold.", "threshold_shift_of_all_cells_V": {"mean": -0.213, "standard_error": 0.074, "cells": 127, "mean_from_the_stack_with_no_layer": 0.05}, "r2SCAN": {"vacuum_step_hafnia_less_silica_eV": -0.128, "slab_gap_eV": 2.909, "highest_filled_state_shares": {"O": 0.91, "Si": 0.0, "Hf": 0.07, "Gd": 0.02, "Nb": 0.0}, "lowest_empty_state_shares": {"O": 0.15, "Si": 0.01, "Hf": 0.01, "Gd": 0.0, "Nb": 0.82}, "threshold_shift_V": -1.149, "largest_force_left_eV_per_angstrom": 0.261, "dopants": {"Gd": {"effective_coordination_number": 5.75, "oxygen_bond_angstrom": 2.305, "share_of_its_oxygens_on_Si": 0.3, "share_of_its_oxygens_on_Hf": 0.65}, "Nb": {"effective_coordination_number": 4.47, "oxygen_bond_angstrom": 1.919, "share_of_its_oxygens_on_Si": 0.35, "share_of_its_oxygens_on_Hf": 0.41}}, "Si_O_Si_bridges": 43, "oxygens_on_one_Si": 10, "O_O_bonds": 0}, "structure_from_the_learned_potentials": {"cell_angstrom": [10.5, 10.5, 30.0], "elements": "O O O O O O Si O Si Si Si O O O O O Si Si Si O O O O O O Si Si Si O O O Si O O O O Si O O O O Si O O O O Si Si O O Si Si O O Si O O O O O Si Si Si Si O O O Si O O O Si O O Hf O O Hf Hf Hf O O O Hf O O O O Hf O O O Hf O O Hf O O O O Hf O Hf O O Hf O O O O O O Hf Hf Hf O Hf Hf O O O Hf Hf O Hf O O O Hf O Hf O O O O O O O O Hf Hf O O Hf Gd Nb O Gd O O O O Gd O Nb O O Nb O O O O O Gd O O Nb O", "tags": "010001100100101110101101100111011110100001101111011100001100000110101010222211121121122122122121222111221222211122111111122211121211212121222211111111111111111111111111", "positions_angstrom": [[2.609, 7.785, 8.484], [8.203, 4.551, 11.954], [5.663, 5.964, 8.701], [4.306, 8.141, 6.535], [8.296, 1.01, 6.372], [8.37, 9.972, 12.743], [9.552, 0.569, 12.376], [8.242, 5.737, 7.696], [5.286, 4.387, 8.634], [9.378, 3.459, 11.72], [10.488, 8.053, 6.649], [6.395, 3.799, 7.625], [7.74, 4.311, 15.614], [2.153, 3.563, 5.915], [1.679, 5.964, 12.548], [1.474, 9.919, 9.27], [1.677, 4.534, 11.793], [8.825, 5.439, 6.209], [1.308, 8.311, 9.26], [3.838, 4.085, 7.972], [4.754, 1.06, 10.528], [0.279, 7.761, 13.532], [0.274, 1.742, 6.205], [5.197, 3.882, 10.164], [7.822, 6.954, 12.885], [6.728, 1.001, 6.702], [0.624, 3.317, 6.45], [4.726, 1.337, 12.141], [7.652, 6.647, 10.104], [10.0, 0.154, 10.886], [6.477, 1.127, 8.33], [5.732, 0.24, 9.493], [0.396, 3.686, 12.385], [6.822, 10.078, 10.535], [5.554, 7.086, 17.518], [6.797, 8.0, 7.719], [0.613, 3.398, 9.525], [1.538, 8.068, 6.131], [9.853, 0.628, 8.4], [2.889, 5.972, 6.46], [6.051, 10.086, 6.278], [0.59, 7.15, 12.086], [1.226, 1.931, 9.838], [4.785, 4.361, 5.556], [5.391, 5.455, 12.326], [1.457, 4.601, 10.202], [3.624, 3.7, 16.049], [0.399, 0.546, 9.617], [9.567, 6.902, 5.911], [9.604, 3.384, 10.122], [6.836, 9.89, 12.162], [8.281, 6.191, 11.558], [9.976, 4.324, 5.88], [4.895, 9.647, 8.6], [7.15, 6.618, 8.513], [6.222, 2.207, 5.718], [5.312, 2.862, 12.518], [1.266, 7.932, 10.838], [7.487, 4.775, 5.446], [0.604, 3.731, 8.004], [3.409, 4.463, 6.438], [5.507, 8.925, 7.281], [6.265, 3.812, 6.004], [4.743, 4.149, 11.684], [3.284, 1.068, 12.779], [0.049, 7.833, 8.301], [2.285, 0.089, 15.422], [2.859, 7.511, 6.9], [9.88, 6.374, 11.365], [9.984, 9.557, 6.3], [8.829, 2.057, 12.319], [9.77, 0.587, 6.793], [8.842, 3.62, 22.54], [1.849, 8.871, 22.547], [7.092, 10.285, 23.025], [3.592, 1.225, 24.554], [3.107, 2.915, 14.701], [7.063, 8.322, 17.878], [1.807, 4.082, 20.259], [5.344, 2.372, 24.128], [0.425, 7.693, 19.846], [10.082, 9.791, 15.669], [3.597, 8.916, 24.505], [1.281, 9.326, 16.696], [10.182, 1.37, 17.385], [1.845, 6.149, 22.737], [7.095, 6.476, 24.549], [0.132, 10.079, 20.897], [7.094, 5.035, 23.024], [1.844, 3.621, 22.542], [8.75, 9.424, 18.838], [5.347, 3.618, 22.541], [3.593, 10.284, 23.028], [3.589, 7.786, 19.66], [8.844, 8.869, 22.543], [3.625, 6.499, 18.009], [0.095, 6.476, 24.551], [5.342, 0.898, 22.739], [7.094, 1.226, 24.55], [5.993, 0.607, 12.863], [8.747, 4.214, 20.086], [0.104, 4.742, 20.937], [8.843, 2.373, 24.125], [3.595, 3.667, 24.499], [1.976, 5.471, 18.759], [1.846, 7.62, 24.129], [1.844, 0.899, 22.739], [0.093, 1.227, 24.552], [3.596, 6.474, 24.55], [2.701, 7.87, 16.75], [6.942, 10.201, 20.957], [3.628, 4.668, 20.881], [0.094, 10.286, 23.028], [3.594, 5.035, 23.023], [8.964, 8.164, 20.424], [6.922, 7.776, 19.945], [6.962, 0.978, 19.386], [5.441, 4.079, 20.116], [0.607, 4.904, 16.071], [3.364, 5.311, 16.114], [3.814, 7.228, 13.941], [5.345, 7.621, 24.125], [1.844, 2.372, 24.127], [0.093, 8.917, 24.503], [5.276, 8.934, 20.408], [3.591, 10.047, 20.917], [1.336, 2.233, 19.754], [8.844, 0.896, 22.737], [1.917, 8.95, 20.342], [5.342, 8.87, 22.54], [6.633, 5.184, 17.003], [8.746, 1.981, 19.913], [5.345, 6.147, 22.735], [10.133, 3.984, 18.367], [7.092, 8.918, 24.5], [7.291, 4.19, 18.599], [7.094, 3.669, 24.501], [6.371, 6.628, 15.061], [0.091, 3.668, 24.498], [0.094, 5.036, 23.024], [8.845, 7.621, 24.128], [8.845, 6.148, 22.737], [1.396, 9.968, 18.587], [10.435, 0.952, 19.397], [8.891, 7.775, 15.021], [5.559, 7.0, 13.507], [2.529, 3.075, 17.171], [1.933, 6.567, 14.984], [5.935, 8.642, 12.591], [0.578, 2.368, 15.172], [4.8, 4.869, 18.392], [8.216, 1.388, 14.818], [6.757, 2.929, 14.507], [5.246, 3.525, 16.068], [0.651, 3.256, 16.868], [7.594, 9.298, 16.124], [0.425, 0.628, 13.217], [8.647, 0.47, 16.292], [0.278, 7.533, 16.304], [3.16, 3.964, 11.967], [7.405, 1.237, 17.453], [8.93, 6.246, 19.715], [5.527, 2.178, 19.832], [10.398, 6.228, 18.086], [7.057, 4.833, 20.994], [5.803, 9.833, 18.669], [1.918, 1.392, 14.208], [8.195, 6.744, 17.085]]}, "structure_after_r2SCAN": {"cell_angstrom": [10.5, 10.5, 30.0], "elements": "O O O O O O Si O Si Si Si O O O O O Si Si Si O O O O O O Si Si Si O O O Si O O O O Si O O O O Si O O O O Si Si O O Si Si O O Si O O O O O Si Si Si Si O O O Si O O O Si O O Hf O O Hf Hf Hf O O O Hf O O O O Hf O O O Hf O O Hf O O O O Hf O Hf O O Hf O O O O O O Hf Hf Hf O Hf Hf O O O Hf Hf O Hf O O O Hf O Hf O O O O O O O O Hf Hf O O Hf Gd Nb O Gd O O O O Gd O Nb O O Nb O O O O O Gd O O Nb O", "tags": "010001100100101110101101100111011110100001101111011100001100000110101010222211121121122122122121222111221222211122111111122211121211212121222211111111111111111111111111", "positions_angstrom": [[2.609, 7.785, 8.484], [8.19, 4.543, 11.955], [5.663, 5.964, 8.701], [4.306, 8.141, 6.535], [8.296, 1.01, 6.372], [8.38, 9.944, 12.721], [9.557, 0.543, 12.346], [8.242, 5.737, 7.696], [5.286, 4.387, 8.634], [9.358, 3.449, 11.685], [10.488, 8.053, 6.649], [6.395, 3.799, 7.625], [7.724, 4.466, 15.52], [2.153, 3.563, 5.915], [1.655, 5.966, 12.503], [1.49, 9.931, 9.215], [1.657, 4.528, 11.776], [8.825, 5.439, 6.209], [1.31, 8.325, 9.249], [3.838, 4.085, 7.972], [4.762, 1.048, 10.502], [0.214, 7.766, 13.462], [0.274, 1.742, 6.205], [5.18, 3.88, 10.154], [7.813, 6.958, 12.843], [6.728, 1.001, 6.702], [0.624, 3.317, 6.45], [4.736, 1.303, 12.118], [7.642, 6.634, 10.091], [10.026, 0.079, 10.871], [6.477, 1.127, 8.33], [5.744, 0.234, 9.485], [0.369, 3.686, 12.356], [6.868, 10.09, 10.488], [5.453, 7.115, 17.434], [6.797, 8.0, 7.719], [0.602, 3.408, 9.524], [1.538, 8.068, 6.131], [9.853, 0.628, 8.4], [2.889, 5.972, 6.46], [6.051, 10.086, 6.278], [0.566, 7.149, 12.039], [1.19, 1.935, 9.856], [4.785, 4.361, 5.556], [5.357, 5.413, 12.336], [1.461, 4.606, 10.184], [3.646, 3.692, 16.005], [0.402, 0.533, 9.613], [9.567, 6.902, 5.911], [9.582, 3.437, 10.083], [6.858, 9.882, 12.113], [8.279, 6.179, 11.537], [9.976, 4.324, 5.88], [4.895, 9.647, 8.6], [7.15, 6.618, 8.513], [6.222, 2.207, 5.718], [5.288, 2.832, 12.475], [1.263, 7.943, 10.814], [7.487, 4.775, 5.446], [0.604, 3.731, 8.004], [3.409, 4.463, 6.438], [5.507, 8.925, 7.281], [6.265, 3.812, 6.004], [4.708, 4.122, 11.674], [3.302, 0.994, 12.732], [0.049, 7.833, 8.301], [2.306, -0.022, 15.383], [2.859, 7.511, 6.9], [9.876, 6.348, 11.307], [9.984, 9.557, 6.3], [8.828, 2.019, 12.206], [9.77, 0.587, 6.793], [8.725, 3.608, 22.399], [1.732, 8.859, 22.406], [6.975, 10.272, 22.884], [3.475, 1.213, 24.413], [3.19, 2.866, 14.657], [6.937, 8.376, 17.75], [1.693, 4.041, 20.172], [5.227, 2.36, 23.987], [0.31, 7.705, 19.745], [10.024, 9.78, 15.633], [3.481, 8.904, 24.364], [1.211, 9.286, 16.617], [10.078, 1.397, 17.312], [1.728, 6.137, 22.596], [6.978, 6.463, 24.408], [0.042, 10.08, 20.789], [6.977, 5.022, 22.883], [1.728, 3.609, 22.402], [8.644, 9.496, 18.757], [5.23, 3.606, 22.4], [3.476, 10.272, 22.888], [3.484, 7.777, 19.575], [8.727, 8.857, 22.402], [3.551, 6.474, 17.955], [-0.022, 6.463, 24.41], [5.226, 0.885, 22.598], [6.977, 1.214, 24.409], [6.026, 0.599, 12.818], [8.64, 4.206, 19.984], [0.002, 4.728, 20.816], [8.726, 2.36, 23.984], [3.478, 3.655, 24.358], [1.908, 5.409, 18.676], [1.729, 7.608, 23.988], [1.728, 0.887, 22.598], [-0.024, 1.215, 24.411], [3.479, 6.461, 24.409], [2.6, 7.819, 16.724], [6.8, 10.227, 20.83], [3.514, 4.641, 20.766], [-0.023, 10.274, 22.887], [3.478, 5.022, 22.882], [8.836, 8.157, 20.313], [6.82, 7.82, 19.803], [6.861, 0.984, 19.248], [5.324, 4.054, 20.043], [0.617, 4.836, 16.046], [3.346, 5.3, 16.044], [3.739, 7.28, 13.873], [5.228, 7.609, 23.984], [1.727, 2.36, 23.986], [-0.024, 8.905, 24.362], [5.161, 8.956, 20.288], [3.474, 10.044, 20.784], [1.184, 2.246, 19.49], [8.727, 0.884, 22.596], [1.812, 8.937, 20.236], [5.226, 8.857, 22.399], [6.579, 5.235, 16.952], [8.631, 1.961, 19.792], [5.228, 6.134, 22.594], [10.009, 3.998, 18.311], [6.975, 8.906, 24.359], [7.242, 4.189, 18.481], [6.977, 3.656, 24.36], [6.315, 6.701, 15.017], [-0.026, 3.656, 24.357], [-0.023, 5.024, 22.884], [8.728, 7.609, 23.987], [8.728, 6.136, 22.596], [1.27, 9.945, 18.483], [10.285, 0.901, 19.285], [8.784, 7.764, 14.942], [5.488, 7.035, 13.442], [2.622, 3.037, 17.15], [1.856, 6.55, 14.94], [5.915, 8.645, 12.47], [0.657, 2.333, 15.2], [4.761, 4.9, 18.329], [8.268, 1.477, 14.683], [6.768, 3.022, 14.431], [5.278, 3.599, 16.02], [0.692, 3.218, 16.945], [7.49, 9.332, 16.009], [0.413, 0.624, 13.198], [8.583, 0.512, 16.18], [0.195, 7.503, 16.195], [3.128, 3.938, 11.963], [7.282, 1.266, 17.311], [8.805, 6.246, 19.655], [5.434, 2.176, 19.692], [10.317, 6.224, 18.022], [6.941, 4.809, 20.868], [5.689, 9.857, 18.549], [1.948, 1.343, 14.198], [8.102, 6.812, 17.046]]}, "run_times": ["melt and quench of 2 cells with the learned potential PET-MAD, 64 runs (168 atoms): 2,176 to 6,065 s each on 4 vCPUs (AMD EPYC, Intel Xeon).", "r²SCAN relaxation in VASP, 128 runs (168 atoms): 936 to 8,833 s each on 16 vCPUs (AMD EPYC, Intel Xeon).", "HSE06 single point in VASP, 4 runs (168 atoms): 1,689 to 2,091 s each on 16 vCPUs (AMD EPYC)."]}